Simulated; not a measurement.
{"formula": "P2S7", "space_group": "P-1", "property": "electric field gradients and quadrupole couplings", "method": {"name": "r²SCAN+rVV10", "program": "dft", "known_error": "In our tests on 74 crystals, 83 quadrupole couplings of various elements lay typically 10% from the measured ones, and within 25% four times in five, though small ones can be far off."}, "notes": ["The gradients are for atoms at rest. Vzz is the tensor's principal value of largest size. A coupling is the size of eQVzz/h, for the isotope's tabulated quadrupole moment Q (Stone, IAEA, INDC(NDS)-0833, 2021). A site's number counts its element's sites in the structure's order.", "The remaining notes are on the crystal's structure and ground state.", "The gap in r²SCAN+rVV10 is typically 20 to 30% too narrow, by our tests."], "structure": {"cell": {"a": 6.018, "b": 6.497, "c": 11.102, "alpha": 82.86, "beta": 89.82, "gamma": 85.2}, "sites": [["P", "2i", 0.0546, 0.1703, 0.0644], ["P", "2i", 0.3698, 0.198, 0.5056], ["S", "2i", 0.1567, 0.8474, 0.087], ["S", "2i", 0.1489, 0.7716, 0.7863], ["S", "2i", 0.2426, 0.2507, 0.6774], ["S", "2i", 0.2836, 0.3618, 0.0487], ["S", "2i", 0.2728, 0.4318, 0.3891], ["S", "2i", 0.2834, 0.9, 0.472], ["S", "2i", 0.3747, 0.9915, 0.7872]], "relaxed_in": "r²SCAN+rVV10", "starting_structure": "a calculated one from the Materials Project"}, "values": {"sites": {"P1": {"Vzz_1e21_V_per_m2": -4.52, "asymmetry": 0.22}, "P2": {"Vzz_1e21_V_per_m2": -4.61, "asymmetry": 0.2}, "S1": {"Vzz_1e21_V_per_m2": -20.4, "asymmetry": 0.7, "Vzz_axis": "at 89° to its shortest bond (to P)", "isotope": "33S", "quadrupole_coupling_size_MHz": 34.2, "highest_NQR_line_MHz": 18.4}, "S2": {"Vzz_1e21_V_per_m2": -24.0, "asymmetry": 0.66, "Vzz_axis": "at 89° to its shortest bond (to S)", "isotope": "33S", "quadrupole_coupling_size_MHz": 40.3, "highest_NQR_line_MHz": 21.6}, "S3": {"Vzz_1e21_V_per_m2": -23.5, "asymmetry": 0.65, "Vzz_axis": "at 88° to its shortest bond (to S)", "isotope": "33S", "quadrupole_coupling_size_MHz": 39.5, "highest_NQR_line_MHz": 21.1}, "S4": {"Vzz_1e21_V_per_m2": 17.8, "asymmetry": 0.14, "Vzz_axis": "towards a neighbouring P", "isotope": "33S", "quadrupole_coupling_size_MHz": 29.9, "highest_NQR_line_MHz": 15.0}, "S5": {"Vzz_1e21_V_per_m2": 17.6, "asymmetry": 0.12, "Vzz_axis": "towards a neighbouring P", "isotope": "33S", "quadrupole_coupling_size_MHz": 29.5, "highest_NQR_line_MHz": 14.8}, "S6": {"Vzz_1e21_V_per_m2": -20.1, "asymmetry": 0.71, "Vzz_axis": "at 89° to its shortest bond (to P)", "isotope": "33S", "quadrupole_coupling_size_MHz": 33.8, "highest_NQR_line_MHz": 18.2}, "S7": {"Vzz_1e21_V_per_m2": -28.6, "asymmetry": 0.52, "Vzz_axis": "at 89° to its shortest bond (to S)", "isotope": "33S", "quadrupole_coupling_size_MHz": 48.0, "highest_NQR_line_MHz": 25.0}}}, "ground_state": {"method": "r²SCAN+rVV10", "program": "dft", "energy_above_hull_meV_per_atom": 0, "magnetic_order": "none"}, "notes_on_the_results": {"notes": ["By Löwdin's projections, S2's p orbital along the axis of Vzz holds 1.81 electrons, and the two across it 1.18 each on average; S3's p orbital along the axis of Vzz holds 1.81 electrons, and the two across it 1.19 each on average; S7's p orbital along the axis of Vzz holds 1.84 electrons, and the two across it 1.11 each on average. These counts move charge from anions to cations, so they compare only between sites with like neighbours, and to about 0.03 electron. In our tests such counts followed large changes of a gradient, but not always those of about 10%."]}, "run_times": {"this_property": ["r²SCAN+rVV10 single point with electric field gradients (18 atoms, 100 k-points): 12 s on 16 vCPUs (AMD EPYC).", "r²SCAN+rVV10 single point (18 atoms, 100 k-points): 16 s on 16 vCPUs (AMD EPYC).", "Together these used 7.5 vCPU-minutes."]}}